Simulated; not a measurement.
{"property": "capture of carriers at a defect's level", "host": "zinc-blende GaAs", "formula": "GaAs", "space_group": "F-43m", "defect": "As on a site of Ga", "symbol": "As_Ga", "level": "(+1/0)", "series": ["Capture at the levels of As_Ga in zinc-blende GaAs", "Capture at the (+1/0) level of As_Ga in zinc-blende GaAs, alone and with a neighbouring defect", "Capture at the (+1/0) level of defects on a site of Ga in zinc-blende GaAs", "Capture at the (+1/0) level of As on a cation's site, in several hosts"], "method": "Every value is calculated by DFT, and not measured, in our plane-wave PAW DFT code. Each is under its method's name: the screened hybrid HSE06; DD-r²SCAN, which is r²SCAN with a share of 1/ε∞ = 0.086 of unscreened exact exchange; the middle-range hybrid HISS; or plain r²SCAN, whose gap is too narrow. The cell has 216 sites, on r²SCAN's lattice, with one mean-value k-point and smooth cutoffs centred on 300 eV (HSE06 and HISS) and 360 eV (DD-r²SCAN and r²SCAN). The defect's runs and the band edges take large frozen cores for As. Each charge's start came from a search of many sites, shapes and spins in r²SCAN and HSE06, on an earlier build. HSE06 relaxed those starts. To find two states that a downhill path joins, one charge's structure is then given the other charge and relaxed. Each method relaxed both states at those spins, and followed each along the line through the minima, with closed shells kept unpolarised. Lower electronic states were searched for at both minima's structures, and not at the other points. The points take a looser SCF tolerance than the default, which moved a test's energy by under 0.2 meV. Where the carrier leaves its orbital on the defect, the difference of the two curves is extended as a straight line. Levels have Kumagai and Oba's correction (Phys. Rev. B 89, 195205), and count from that method's own band edges. The ions beyond the cell are added, as a second vibration that a point charge displaces, to the relaxation energies, Huang–Rhys factors, light, barriers and cross-sections. Cross-sections follow Alkauskas, Yan and Van de Walle (Phys. Rev. B 90, 075202), on each method's anharmonic curves. All take HSE06's electron–phonon coupling with the bands within 26 meV of the edge, uncorrected for the cell's charge, and a point charge's Sommerfeld factor at HSE06's harmonic mean mass. That analysis is by our own code. There is no spin–orbit coupling, dispersion term, vibrational entropy or narrowing of the gap by vibrations.", "lab_check": {"result": "This kind missed most of the marks that were set before it was compared with measurements. Only its levels passed. The figures are HSE06's, mostly for Si, Ge and GaN, and no gate oxide or silicon nitride was checked.", "levels": "Passed in HSE06 and DD-r²SCAN, and missed in the other two. 55 of 57 were found, and missed by 0.13 eV on average (10% of the gap), and by up to 0.67. DD-r²SCAN's missed by 0.13, HISS's by 0.18 and r²SCAN's by 0.28. Differences within a host missed by 0.14 eV, which is 90% of their mean size, though those over 0.2 eV had the right sign in 93% of pairs. The only three in oxides (Ga₂O₃ and ZnO) were all about 0.4 eV too shallow (34 to 71% of their depth). HSE06's gaps of GaN and AlN are 8% too narrow, and the other hybrids' 5 to 16% too wide. Oxides' gaps may be further off.", "relaxation_energies": "Missed. 20 were too large by 0.17 eV on average (53% of the measured mean), as an offset and not a factor, and the other hybrids' were larger still. In GaN about 0.07 eV of that comes from how the measured ones are defined. Changes within a host were good to 28%, and those over 0.1 eV had the right sign in 96% of pairs. Ten phonon energies were 37% too low, largely as they leave out the ions beyond the cell.", "light": "Missed. All 16 energies were too low, by 0.45 eV on average (17%; DD-r²SCAN's missed by 12% and HISS's by 11%) and by up to 1.3 in ZnO, though changes over 0.2 eV within a host all had the right sign. Ten widths in GaN were within 11% on average, but their order was unreliable.", "cross_sections": "Missed badly. 30 of 44 got a value. The 16 that release under three times their relaxation energy were off by a median factor of 10, and by up to 10⁵. The other 14 were off by a median factor of about 6,000, and by up to 10¹⁰ or more, nearly all too low, as were all 7 at attractive centres.", "barriers": "Missed. The cross-sections' own had a value for only 11, which missed by 0.02 eV on average, or as much as their size. Of the 16 classical barriers on the curves, 8 were under 0.1 eV, and the rest were 0.12 to 2.3 eV. So a high barrier or a small cross-section here doesn't show that the real capture is slow."}, "known_error": "A random sample, of 69 levels of 25 defects, was repeated in HSE06 in a cell about twice as large, at one k-point. In gaps over 2 eV the levels moved by 0.3% of the gap on average, the relaxation energies by 1.5% of their mean and the barriers by 5% of theirs. In narrower gaps those were 1.3%, 7% and 27%, the last mostly in a few cases. Cross-sections typically moved under twofold, but at worst by over 10⁵ (in Ge). By the later, fuller set of those repeats, about one in nine distances between the minima, and one in seven Huang–Rhys factors, moved by 10% or more. Searching 26 crossings in all coordinates changed their barriers by about 20% of their mean, and lowered 5 by over 0.1 eV. In a small cell, VASP's HSE06 repeated 172 sums of the two relaxation energies to 0.3% of their mean in the wider gaps, and to 0.5% in the narrower. In one more it ended in another electronic state, and was 55% higher. A barrier that rests on an extended curve is rough. Searching 61 defects again, with three times the random moves, found a lower state at 7 of their 183 stable charges (4%).", "definitions": "Q is the mass-weighted distance along the straight line from the higher charge's minimum (x = 0) to the lower's (x = 1). A charge's relaxation energy is its energy at the other's structure above its own minimum. Its phonon energy is from the cell's curvature along Q about that minimum, and its Huang–Rhys factor counts the phonons in its relaxation. A barrier on the curves is the least classical energy at which the two states meet, with the carrier at its band's edge. Tunnelling or a crossing off the line can make a real activation energy far lower, and a repulsive centre's field adds to it. Marcus's is (released − λ)²/4λ, for the mean relaxation energy λ, where the two are within twofold. A capture is inverted if it releases more than the final charge's relaxation energy. Light's energies are vertical ones, between the level and that band's edge. They're given where they lie in the gap and both charges keep the carrier on the defect, and don't show that it glows. A width is at half height, for a Gaussian. It takes one vibration along the line for all those in the cell, and so is narrower than they would give wherever soft and stiff ones both take part. A cross-section is for direct capture by many phonons alone, into one final structure, and is the coefficient over √(3kT/m), with the density-of-states mass. It leaves out capture through excited or hydrogen-like states, other vibrations, Auger capture and light, so a real one can be far larger. The carrier is taken to be in its band, though many oxides trap holes by themselves. A host's atom between the sites, with an empty site beside it, has sometimes just swung aside by about 1 Å, with its bonds whole. A small v is a vacancy.", "notes_with_values_in_HSE06_unless_they_name_another_method": ["Some of these results are doubtful; see the notes after them."], "band_gap_eV": {"HSE06": 1.35, "DD-r²SCAN": 1.35, "HISS": 1.72, "r²SCAN": 0.96}, "level_above_valence_band_eV": {"HSE06": 0.84, "DD-r²SCAN": 0.82, "HISS": 1.05, "r²SCAN": 0.59}, "distance_between_the_minima_u½Å": {"HSE06": 1.59, "DD-r²SCAN": 1.56, "HISS": 1.58, "r²SCAN": 1.53}, "longest_move_of_an_atom_Å": {"HSE06": 0.06, "DD-r²SCAN": 0.06, "HISS": 0.07, "r²SCAN": 0.06}, "part_of_each_relaxation_energy_from_ions_beyond_the_cell_eV": 0.01, "states": [{"charge": 1, "net_spin_μB": 1, "structure_in_HSE06": "One As lies on a 4-fold site of Ga, with 4 As at 2.53 to 2.54 Å.", "relaxation_energy_eV": {"HSE06": 0.12, "DD-r²SCAN": 0.12, "HISS": 0.13, "r²SCAN": 0.11}, "phonon_energy_meV": {"HSE06": 18, "DD-r²SCAN": 19, "HISS": 19, "r²SCAN": 18}, "Huang_Rhys_factor": {"HSE06": 6.0, "DD-r²SCAN": 5.8, "HISS": 6.2, "r²SCAN": 5.5}}, {"charge": 0, "net_spin_μB": 0, "structure_in_HSE06": "One As lies on a 4-fold site of Ga, with 4 As at 2.56 to 2.60 Å.", "relaxation_energy_eV": {"HSE06": 0.12, "DD-r²SCAN": 0.12, "HISS": 0.13, "r²SCAN": 0.11}, "phonon_energy_meV": {"HSE06": 19, "DD-r²SCAN": 19, "HISS": 20, "r²SCAN": 18}, "Huang_Rhys_factor": {"HSE06": 6.1, "DD-r²SCAN": 5.9, "HISS": 6.3, "r²SCAN": 5.5}}], "electron_capture": {"reaction": "As_Ga(+1) + e⁻ → As_Ga(0)", "centre": "attractive", "energy_released_eV": {"HSE06": 0.51, "DD-r²SCAN": 0.53, "HISS": 0.66, "r²SCAN": 0.37}, "barrier_on_the_curves_eV": {"HSE06": 0.31, "DD-r²SCAN": 0.37, "HISS": 0.54, "r²SCAN": 0.16}, "Marcus's_barrier_eV": {"HSE06": 0.31, "DD-r²SCAN": 0.37, "HISS": 0.55, "r²SCAN": 0.16}, "emitted_light_eV": {"HSE06": 0.38, "DD-r²SCAN": 0.41, "HISS": 0.53, "r²SCAN": 0.26}, "its_width_at_0_K_eV": {"HSE06": 0.12, "DD-r²SCAN": 0.12, "HISS": 0.13, "r²SCAN": 0.11}, "absorbed_light_that_frees_the_carrier_eV": {"HSE06": 0.62, "DD-r²SCAN": 0.65, "HISS": 0.79, "r²SCAN": 0.47}, "doubts_on_the_cross_section": "In HSE06 the capture releases over three times its relaxation energy, where one vibration gives far too little, and other routes usually take over. An attractive centre often captures much faster through its hydrogen-like states.", "direct_multiphonon_cross_section_at_300_K_cm²": {"HSE06": 2e-17, "DD-r²SCAN": 5e-18, "HISS": 7e-20, "r²SCAN": 1.1e-15}, "its_range_among_the_hybrids_in_decades": 2.5, "in_HSE06": {"coupling_eV_per_u½Å": 0.033, "coupling_taken_at": "As_Ga(0)", "Sommerfeld_factor_at_300_K": 3.2, "coefficient_at_300_K_cm³_per_s": 9.4e-10, "cross_section_cm²": {"150 K": 8.8e-19, "450 K": 1.3e-16}, "its_activation_energy_near_300_K_eV": 0.13}}, "hole_capture": {"reaction": "As_Ga(0) + h⁺ → As_Ga(+1)", "centre": "neutral", "energy_released_eV": {"HSE06": 0.84, "DD-r²SCAN": 0.82, "HISS": 1.05, "r²SCAN": 0.59}, "barrier_on_the_curves_eV": {"HSE06": 1.38, "DD-r²SCAN": 1.32, "HISS": 2.26, "r²SCAN": 0.63}, "Marcus's_barrier_eV": {"HSE06": 1.09, "DD-r²SCAN": 1.04, "HISS": 1.63, "r²SCAN": 0.55}, "emitted_light_eV": {"HSE06": 0.72, "DD-r²SCAN": 0.7, "HISS": 0.92, "r²SCAN": 0.48}, "its_width_at_0_K_eV": {"HSE06": 0.12, "DD-r²SCAN": 0.11, "HISS": 0.12, "r²SCAN": 0.11}, "absorbed_light_that_frees_the_carrier_eV": {"HSE06": 0.96, "DD-r²SCAN": 0.94, "HISS": 1.18, "r²SCAN": 0.7}, "doubts_on_the_cross_section": "In HSE06 the capture releases over three times its relaxation energy, where one vibration gives far too little, and other routes usually take over. The coupling along the line is very weak, as it is where symmetry forbids it, so other vibrations, or a band just past the edge, may carry the capture.", "direct_multiphonon_cross_section_at_300_K_cm²": {"HSE06": "under 1e-24", "DD-r²SCAN": "under 1e-24", "HISS": "under 1e-24", "r²SCAN": 1.3e-23}, "in_HSE06": {"coupling_eV_per_u½Å": 0.0008, "coupling_taken_at": "As_Ga(+1)", "Sommerfeld_factor_at_300_K": 1.0}}, "agreement_between_methods": {"the_level_lies": {"in the gap's upper half": "HSE06, DD-r²SCAN, HISS and r²SCAN"}, "the_lower_barrier_on_the_curves_is": {"the electron's": "HSE06, DD-r²SCAN, HISS and r²SCAN"}, "the_electron's_capture_is": {"inverted": "HSE06, DD-r²SCAN, HISS and r²SCAN"}, "the_hole's_capture_is": {"inverted": "HSE06, DD-r²SCAN, HISS and r²SCAN"}, "range_of_λ_among_the_hybrids_as_percent_of_its_mean": 11}, "atoms_in_HSE06": {"orbital_that_takes_the_carrier": "By Löwdin's projections at x = 0.5 and one k-point, which can make like atoms differ, it has 14% on As1 (mostly s), 14% on As4 (mostly p), 14% on As3 (mostly p), 14% on As5 (mostly p) and 10% on As2 (mostly p), and 7% on the half of the atoms that is furthest from the defect.", "bonds_and_near_distances_that_change_most_Å_from_+1_to_0": ["As4–As1 2.544 → 2.599", "As3–As1 2.544 → 2.598", "As5–As1 2.544 → 2.598", "As4–Ga2 2.471 → 2.435", "As4–Ga1 2.471 → 2.435", "As2–As1 2.527 → 2.563"], "columns": "atom | place at x = 0, in Å from the defect's middle | move to x = 1, in Å | moments at x = 0 and 1, in μB | Bader charges likewise", "nearest_atoms": ["As1 | 0.00 0.00 0.00 | 0.01 -0.01 0.01 | 0.07 0.00 | 0.16 0.26", "As2 | -1.46 1.46 -1.46 | -0.01 0.01 -0.01 | 0.12 0.00 | -0.60 -0.67", "As3 | 1.46 1.49 1.46 | 0.03 0.05 0.03 | 0.15 0.00 | -0.60 -0.69", "As4 | 1.46 -1.46 -1.49 | 0.03 -0.03 -0.05 | 0.15 0.00 | -0.60 -0.69", "As5 | -1.49 -1.46 1.46 | -0.05 -0.03 0.03 | 0.15 0.00 | -0.60 -0.69", "Ga1 | -0.04 -2.86 -2.87 | 0.03 -0.01 -0.01 | 0.01 0.00 | 0.81 0.81", "Ga2 | 2.86 0.04 -2.87 | 0.01 -0.03 -0.01 | 0.01 0.00 | 0.81 0.81"]}, "curves_in_HSE06": {"columns": "x | Q in u½Å | the cell's energy in eV above its own minimum, of As_Ga(+1) | of As_Ga(0). Brackets mark a point that the curve leaves out, as one charge's electrons are changing their state there or before it, and a dash one that wasn't obtained.", "points": ["-5.02 | -7.98 | 2.573 | (3.366)", "-3.68 | -5.85 | 1.399 | (2.161)", "-2.41 | -3.83 | 0.600 | 1.191", "-1.16 | -1.85 | 0.140 | 0.490", "0.00 | 0.00 | 0.000 | 0.106", "0.25 | 0.40 | 0.006 | 0.060", "0.50 | 0.79 | 0.026 | 0.027", "0.75 | 1.19 | 0.058 | 0.007", "1.00 | 1.59 | 0.103 | 0.000", "2.14 | 3.41 | 0.475 | 0.142", "3.35 | 5.32 | 1.161 | 0.603", "4.57 | 7.26 | 2.166 | 1.402", "5.85 | 9.29 | 3.554 | 2.602"]}, "host_crystal": {"primitive_cell_Å": ["2.8340 -2.8341 0.0000", "-2.8340 0.0000 -2.8340", "2.8340 2.8341 0.0000"], "supercell_matrix": [[3, 6, 3], [3, 0, 3], [3, 0, -3]], "nearest_image_Å": 17, "means_over_directions_in_r²SCAN": {"optical_permittivity": 11.67, "static_permittivity": 13.6, "mean_longitudinal_optical_phonon_meV": 36}, "masses_of_one_band_and_valley_in_HSE06": {"electron": {"density_of_states": 0.061, "harmonic_mean": 0.061}, "hole": {"density_of_states": 0.58, "harmonic_mean": 0.13}}}, "notes_on_the_results": {"notes_with_values_in_HSE06_unless_they_name_another_method": ["In this host bonds that should be equal can come out slightly unequal. "]}, "run_times": ["HSE06 relaxation and search for lower electronic states in our DFT code (216 atoms): 28 s on one H100.", "HSE06 relaxation and search for lower electronic states in our DFT code, 2 runs (216 atoms): 24 s each on one H200.", "HSE06 in our DFT code: both charges' relaxations, the points of both curves, and the searches for lower electronic states (216 atoms): 215 s on one H200.", "HSE06 relaxation of the perfect supercell, and band edges in the primitive cell, in our DFT code (216 atoms): 13 s on one H200.", "HSE06 electron–phonon couplings with the band edges in our DFT code (216 atoms): 169 s on one H200.", "DD-r²SCAN in our DFT code: both charges' relaxations, the points of both curves, and the searches for lower electronic states (216 atoms): 323 s on one H200.", "DD-r²SCAN relaxation of the perfect supercell, and band edges in the primitive cell, in our DFT code (216 atoms): 17 s on one H100.", "HISS in our DFT code: both charges' relaxations, the points of both curves, and the searches for lower electronic states (216 atoms): 274 s on one H100.", "HISS relaxation of the perfect supercell, and band edges in the primitive cell, in our DFT code (216 atoms): 24 s on one H100.", "r²SCAN in our DFT code: both charges' relaxations, the points of both curves, and the searches for lower electronic states (216 atoms): 922 s on 32 vCPUs (AMD EPYC).", "r²SCAN relaxation of the perfect supercell, and band edges in the primitive cell, in our DFT code (216 atoms): 34 s on 32 vCPUs (AMD EPYC)."]}